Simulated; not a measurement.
{"formula": "Ag2BeSnS4", "space_group": "I-42m", "property": "spin–orbit splittings at the band edges", "method": {"name": "r²SCAN with spin–orbit coupling", "program": "dft", "known_error": "In our tests on 11 semiconductors with no atom heavier than tellurium, r²SCAN's split-off energies were typically 5% under the measured ones (in Carrier and Wei, arXiv:cond-mat/0403409), while its gaps are usually too narrow, and its spin splittings have had only one test against measurement (Sakano et al., arXiv:1205.3005)."}, "notes": ["The bands, and so the gap, were made self-consistent with spin–orbit coupling, with no atom moved.", "The remaining notes are on the crystal's structure and ground state.", "r²SCAN puts Cu's and Ag's filled d levels too high, so such a compound's gap is typically 0.6 to 1.1 eV too narrow, and can close."], "caution": "Some of these results are doubtful; see the notes after them.", "values": {"r²SCAN_gap_without_the_coupling_eV": 0.79, "r²SCAN_gap_with_the_coupling_eV": 0.78, "valence_top_at": "Γ", "conduction_bottom_at": "Γ", "valence_spin_splitting_meV": 0, "valence_spin_splitting_coefficient_α_eV_Å": "under 0.05", "conduction_spin_splitting_meV": 0, "conduction_spin_splitting_coefficient_α_eV_Å": 0.16}, "structure": {"cell": {"a": 5.25, "c": 12.269}, "sites": [["Ag", "4d", 0, 0.5, 0.25], ["Be", "2a", 0, 0, 0], ["Sn", "2b", 0, 0, 0.5], ["S", "8i", 0.2258, 0.2258, 0.108]], "relaxed_in": "r²SCAN", "starting_structure": "a calculated one, made by putting other elements into a structure from the Materials Project or the Crystallography Open Database and relaxing it with the learned potential PET-OMat"}, "ground_state": {"method": "r²SCAN", "program": "dft", "energy_above_hull_meV_per_atom": 36, "magnetic_order": "none"}, "notes_on_the_results": {"notes": ["r²SCAN's gap with the coupling, 0.78 eV, is well under HSE06's with spin–orbit coupling, 1.45, which can make the spin splittings many times too large.", "Without the coupling, neither edge is a threefold level that lies clear of the other bands, so no split-off energy is given.", "Spins at the valence edge: the band's two branches lie within 1 meV of each other. Near Γ they have no splitting that is linear in k, or one with a coefficient under 0.05 eV Å.", "Spins at the conduction edge: the band's two branches lie within 1 meV of each other. Near Γ they part by 2αk, with a linear coefficient α of 0.16 eV Å across [0 0 1] and next to nothing along it. The spins turn the opposite way to k as k goes round the point, in Dresselhaus's pattern. Their component along any one axis makes up at most 50% of their squared length, with each direction of k weighted by its splitting squared. By the same measure, Rashba's pattern makes up 0%."]}, "run_times": {"this_property": ["r²SCAN+SOC single point with band energies (8 atoms, 75 k-points, with a search for the band edges over many further k-points): 16 s on 16 vCPUs (AMD EPYC)."]}}